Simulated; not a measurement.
{"property": "capture of carriers at a defect's level", "host": "rutile SnO₂", "formula": "SnO2", "space_group": "P4_2/mnm", "defect": "W on a site of Sn", "symbol": "W_Sn", "level": "(+2/+1)", "series": ["Capture at the levels of W_Sn in rutile SnO₂", "Capture at the (+2/+1) level of W_Sn in rutile SnO₂, alone and with a neighbouring defect", "Capture at the (+2/+1) level of defects on a site of Sn in rutile SnO₂", "Capture at the (+2/+1) level of W on a cation's site, in several hosts"], "method": "Every value is calculated by DFT, and not measured, in our plane-wave PAW DFT code. Each is under its method's name: the screened hybrid HSE06; DD-r²SCAN, which is r²SCAN with a share of 1/ε∞ = 0.243 of unscreened exact exchange; the middle-range hybrid HISS; or plain r²SCAN, whose gap is too narrow. The cell has 120 sites, on r²SCAN's lattice, with one mean-value k-point and smooth cutoffs centred on 510 eV (HSE06 and HISS) and 540 eV (DD-r²SCAN and r²SCAN). Each charge's start came from a search of many sites, shapes and spins in r²SCAN and HSE06. HSE06 relaxed those starts. To find two states that a downhill path joins, one charge's structure is then given the other charge and relaxed. Each method relaxed both states at those spins, and followed each along the line through the minima, with closed shells kept unpolarised. Lower electronic states were searched for at both minima's structures, and not at the other points. The points take a looser SCF tolerance than the default, which moved a test's energy by under 0.2 meV. Where the carrier leaves its orbital on the defect, the difference of the two curves is extended as a straight line. Levels have Kumagai and Oba's correction (Phys. Rev. B 89, 195205), and count from that method's own band edges. The ions beyond the cell are added, as a second vibration that a point charge displaces, to the relaxation energies, Huang–Rhys factors, light, barriers and cross-sections. Cross-sections follow Alkauskas, Yan and Van de Walle (Phys. Rev. B 90, 075202), on each method's anharmonic curves. All take HSE06's electron–phonon coupling with the bands within 26 meV of the edge, uncorrected for the cell's charge, and a point charge's Sommerfeld factor at HSE06's harmonic mean mass. That analysis is by our own code. There is no spin–orbit coupling, dispersion term, vibrational entropy or narrowing of the gap by vibrations.", "lab_check": {"result": "This kind missed most of the marks that were set before it was compared with measurements. Only its levels passed. The figures are HSE06's, mostly for Si, Ge and GaN, and no gate oxide or silicon nitride was checked.", "levels": "Passed in HSE06 and DD-r²SCAN, and missed in the other two. 55 of 57 were found, and missed by 0.13 eV on average (10% of the gap), and by up to 0.67. DD-r²SCAN's missed by 0.13, HISS's by 0.18 and r²SCAN's by 0.28. Differences within a host missed by 0.14 eV, which is 90% of their mean size, though those over 0.2 eV had the right sign in 93% of pairs. The only three in oxides (Ga₂O₃ and ZnO) were all about 0.4 eV too shallow (34 to 71% of their depth). HSE06's gaps of GaN and AlN are 8% too narrow, and the other hybrids' 5 to 16% too wide. Oxides' gaps may be further off.", "relaxation_energies": "Missed. 20 were too large by 0.17 eV on average (53% of the measured mean), as an offset and not a factor, and the other hybrids' were larger still. In GaN about 0.07 eV of that comes from how the measured ones are defined. Changes within a host were good to 28%, and those over 0.1 eV had the right sign in 96% of pairs. Ten phonon energies were 37% too low, largely as they leave out the ions beyond the cell.", "light": "Missed. All 16 energies were too low, by 0.45 eV on average (17%; DD-r²SCAN's missed by 12% and HISS's by 11%) and by up to 1.3 in ZnO, though changes over 0.2 eV within a host all had the right sign. Ten widths in GaN were within 11% on average, but their order was unreliable.", "cross_sections": "Missed badly. 30 of 44 got a value. The 16 that release under three times their relaxation energy were off by a median factor of 10, and by up to 10⁵. The other 14 were off by a median factor of about 6,000, and by up to 10¹⁰ or more, nearly all too low, as were all 7 at attractive centres.", "barriers": "Missed. The cross-sections' own had a value for only 11, which missed by 0.02 eV on average, or as much as their size. Of the 16 classical barriers on the curves, 8 were under 0.1 eV, and the rest were 0.12 to 2.3 eV. So a high barrier or a small cross-section here doesn't show that the real capture is slow."}, "known_error": "A random sample, of 69 levels of 25 defects, was repeated in HSE06 in a cell about twice as large, at one k-point. In gaps over 2 eV the levels moved by 0.3% of the gap on average, the relaxation energies by 1.5% of their mean and the barriers by 5% of theirs. In narrower gaps those were 1.3%, 7% and 27%, the last mostly in a few cases. Cross-sections typically moved under twofold, but at worst by over 10⁵ (in Ge). By the later, fuller set of those repeats, about one in nine distances between the minima, and one in seven Huang–Rhys factors, moved by 10% or more. Searching 26 crossings in all coordinates changed their barriers by about 20% of their mean, and lowered 5 by over 0.1 eV. In a small cell, VASP's HSE06 repeated 172 sums of the two relaxation energies to 0.3% of their mean in the wider gaps, and to 0.5% in the narrower. In one more it ended in another electronic state, and was 55% higher. A barrier that rests on an extended curve is rough. Searching 47 defects again, with three times the random moves, found a state that was over 0.1 eV lower at 5 of their 154 stable charges (3%), all in oxides.", "definitions": "Q is the mass-weighted distance along the straight line from the higher charge's minimum (x = 0) to the lower's (x = 1). A charge's relaxation energy is its energy at the other's structure above its own minimum. Its phonon energy is from the cell's curvature along Q about that minimum, and its Huang–Rhys factor counts the phonons in its relaxation. A barrier on the curves is the least classical energy at which the two states meet, with the carrier at its band's edge. Tunnelling or a crossing off the line can make a real activation energy far lower, and a repulsive centre's field adds to it. Marcus's is (released − λ)²/4λ, for the mean relaxation energy λ, where the two are within twofold. A capture is inverted if it releases more than the final charge's relaxation energy. Light's energies are vertical ones, between the level and that band's edge. They're given where they lie in the gap and both charges keep the carrier on the defect, and don't show that it glows. A width is at half height, for a Gaussian. It takes one vibration along the line for all those in the cell, and so is narrower than they would give wherever soft and stiff ones both take part. A cross-section is for direct capture by many phonons alone, into one final structure, and is the coefficient over √(3kT/m), with the density-of-states mass. It leaves out capture through excited or hydrogen-like states, other vibrations, Auger capture and light, so a real one can be far larger. The carrier is taken to be in its band, though many oxides trap holes by themselves. A host's atom between the sites, with an empty site beside it, has sometimes just swung aside by about 1 Å, with its bonds whole. A small v is a vacancy.", "band_gap_eV": {"HSE06": 2.86, "DD-r²SCAN": 3.99, "HISS": 4.05, "r²SCAN": 1.78}, "level_above_valence_band_eV": {"HSE06": 2.03, "DD-r²SCAN": 2.45, "HISS": 2.45, "r²SCAN": 1.31}, "distance_between_the_minima_u½Å": {"HSE06": 1.91, "DD-r²SCAN": 1.93, "HISS": 1.95, "r²SCAN": 1.82}, "longest_move_of_an_atom_Å": {"HSE06": 0.1, "DD-r²SCAN": 0.1, "HISS": 0.1, "r²SCAN": 0.09}, "part_of_each_relaxation_energy_from_ions_beyond_the_cell_eV": 0.28, "states": [{"charge": 2, "net_spin_μB": 0, "structure_in_HSE06": "One W lies on a 6-fold site of Sn, with 6 O at 1.92 to 1.95 Å.", "relaxation_energy_eV": {"HSE06": 0.88, "DD-r²SCAN": 0.94, "HISS": 0.99, "r²SCAN": 0.8}, "phonon_energy_meV": {"HSE06": 37, "DD-r²SCAN": 39, "HISS": 40, "r²SCAN": 37}, "Huang_Rhys_factor": {"HSE06": 19.0, "DD-r²SCAN": 20.0, "HISS": 21.0, "r²SCAN": 18.0}}, {"charge": 1, "net_spin_μB": 1, "structure_in_HSE06": "One W lies on a 6-fold site of Sn, with 6 O at 1.95 to 1.99 Å.", "relaxation_energy_eV": {"HSE06": 0.86, "DD-r²SCAN": 0.94, "HISS": 0.99, "r²SCAN": 0.77}, "phonon_energy_meV": {"HSE06": 37, "DD-r²SCAN": 39, "HISS": 40, "r²SCAN": 36}, "Huang_Rhys_factor": {"HSE06": 19.0, "DD-r²SCAN": 21.0, "HISS": 22.0, "r²SCAN": 17.0}}], "electron_capture": {"reaction": "W_Sn(+2) + e⁻ → W_Sn(+1)", "centre": "attractive", "energy_released_eV": {"HSE06": 0.83, "DD-r²SCAN": 1.54, "HISS": 1.6, "r²SCAN": 0.47}, "barrier_on_the_curves_eV": {"HSE06": 0.0, "r²SCAN": 0.03}, "Marcus's_barrier_eV": {"HSE06": 0.0, "DD-r²SCAN": 0.1, "HISS": 0.1, "r²SCAN": 0.03}, "emitted_light_eV": {"DD-r²SCAN": 0.6, "HISS": 0.61}, "absorbed_light_that_frees_the_carrier_eV": {"HSE06": 1.71, "DD-r²SCAN": 2.48, "HISS": 2.59, "r²SCAN": 1.26}, "direct_multiphonon_cross_section_at_300_K_cm²": {"HSE06": 1.2e-13, "DD-r²SCAN": 1.2e-14, "HISS": 1.2e-14, "r²SCAN": 3.5e-14}, "its_range_among_the_hybrids_in_decades": 1.0, "in_HSE06": {"coupling_eV_per_u½Å": 0.049, "coupling_taken_at": "W_Sn(+1)", "Sommerfeld_factor_at_300_K": 14.0, "coefficient_at_300_K_cm³_per_s": 2.8e-06, "cross_section_cm²": {"150 K": 2.6e-13, "450 K": 6.7e-14}, "its_activation_energy_near_300_K_eV": -0.03}}, "hole_capture": {"reaction": "W_Sn(+1) + h⁺ → W_Sn(+2)", "centre": "repulsive", "energy_released_eV": {"HSE06": 2.03, "DD-r²SCAN": 2.45, "HISS": 2.45, "r²SCAN": 1.31}, "barrier_on_the_curves_eV": {"r²SCAN": 0.09}, "Marcus's_barrier_eV": {"HSE06": 0.39, "DD-r²SCAN": 0.6, "HISS": 0.54, "r²SCAN": 0.09}, "emitted_light_eV": {"HSE06": 1.16, "DD-r²SCAN": 1.51, "HISS": 1.46, "r²SCAN": 0.51}, "its_width_at_0_K_eV": {"HSE06": 0.49, "DD-r²SCAN": 0.51, "HISS": 0.52}, "absorbed_light_that_frees_the_carrier_eV": {"DD-r²SCAN": 3.39, "HISS": 3.44}, "doubts_on_the_cross_section": "The coupling along the line is very weak, as it is where symmetry forbids it, so other vibrations, or a band just past the edge, may carry the capture.", "direct_multiphonon_cross_section_at_300_K_cm²": {"HSE06": 1.5e-24, "DD-r²SCAN": "under 1e-24", "HISS": "under 1e-24", "r²SCAN": 1.1e-21}, "in_HSE06": {"coupling_eV_per_u½Å": 0.0011, "coupling_taken_at": "W_Sn(+2)", "Sommerfeld_factor_at_300_K": 0.00067, "coefficient_at_300_K_cm³_per_s": 1.5e-17, "cross_section_cm²": {"150 K": "under 1e-24", "450 K": 1.9e-23}}}, "agreement_between_methods": {"the_level_lies": {"in the gap's upper half": "HSE06, DD-r²SCAN, HISS and r²SCAN"}, "the_lower_barrier_on_the_curves_is": {"the electron's": "HSE06, DD-r²SCAN, HISS and r²SCAN"}, "the_electron's_capture_is": {"not inverted": "HSE06 and r²SCAN", "inverted": "DD-r²SCAN and HISS"}, "the_hole's_capture_is": {"inverted": "HSE06, DD-r²SCAN, HISS and r²SCAN"}, "range_of_λ_among_the_hybrids_as_percent_of_its_mean": 13}, "atoms_in_HSE06": {"orbital_that_takes_the_carrier": "By Löwdin's projections at x = 0.5 and one k-point, which can make like atoms differ, it has 69% on W1 (mostly d), and 1% on the half of the atoms that is furthest from the defect.", "bonds_and_near_distances_that_change_most_Å_from_+2_to_+1": ["O1–Sn2 2.179 → 2.097", "Sn1–O3 2.179 → 2.098", "Sn2–O2 2.179 → 2.098", "O4–Sn1 2.178 → 2.097", "O2–W1 1.916 → 1.990", "O1–W1 1.916 → 1.990"], "columns": "atom | place at x = 0, in Å from the defect's middle | move to x = 1, in Å | moments at x = 0 and 1, in μB | Bader charges likewise", "nearest_atoms": ["W1 | 0.00 0.00 0.00 | 0.00 0.00 0.00 | 0.00 0.78 | 3.29 2.95", "O1 | 0.89 -0.89 1.44 | 0.00 0.00 0.10 | 0.00 0.02 | -1.23 -1.27", "O2 | -0.89 0.89 1.44 | 0.00 0.00 0.10 | 0.00 0.02 | -1.23 -1.27", "O3 | 0.89 -0.89 -1.44 | 0.00 0.00 -0.10 | 0.00 0.02 | -1.23 -1.27", "O4 | -0.89 0.89 -1.44 | 0.00 0.00 -0.10 | 0.00 0.02 | -1.23 -1.27", "O5 | 1.37 1.38 0.00 | 0.00 0.00 0.00 | 0.00 -0.01 | -1.25 -1.27", "O6 | -1.37 -1.38 0.00 | 0.00 0.00 0.00 | 0.00 -0.01 | -1.25 -1.27", "Sn1 | 0.00 0.00 -3.22 | 0.00 0.00 0.01 | 0.00 0.03 | 2.63 2.62", "Sn2 | 0.00 0.00 3.22 | 0.00 0.00 -0.01 | 0.00 0.03 | 2.63 2.62"]}, "curves_in_HSE06": {"columns": "x | Q in u½Å | the cell's energy in eV above its own minimum, of W_Sn(+2) | of W_Sn(+1). Brackets mark a point that the curve leaves out, as one charge's electrons are changing their state there or before it, and a dash one that wasn't obtained.", "points": ["-1.98 | -3.78 | 2.613 | –", "-1.47 | -2.81 | 1.410 | –", "-0.98 | -1.87 | 0.608 | –", "-0.48 | -0.92 | 0.144 | (1.209)", "0.00 | 0.00 | 0.000 | 0.583", "0.25 | 0.48 | 0.038 | 0.329", "0.50 | 0.96 | 0.151 | 0.147", "0.75 | 1.43 | 0.337 | 0.037", "1.00 | 1.91 | 0.595 | 0.000", "1.49 | 2.84 | 1.301 | 0.142", "2.00 | 3.83 | 2.329 | 0.603", "2.52 | 4.82 | 3.661 | 1.403", "3.06 | 5.86 | 5.348 | 2.605"]}, "repeats": {"HSE06_in_72_sites_at_one_k_point": {"level_above_valence_band_eV": 2.07, "distance_u½Å": 1.67, "relaxation_energies_eV": [0.86, 0.84], "barriers_eV": {"electron": 0.0, "hole": 0.44}, "sum_of_that_cell's_own_two_relaxation_energies_at_those_structures_eV": {"HSE06 in our DFT code": 1.038, "HSE06 in VASP 6.6.1, at 600 eV": 1.037}}}, "host_crystal": {"primitive_cell_Å": ["0.0000 0.0000 3.2007", "4.7596 0.0000 0.0000", "0.0000 4.7596 0.0000"], "supercell_matrix": [[-2, 2, -1], [2, -1, -2], [-2, -2, 1]], "nearest_image_Å": 12.4, "means_over_directions_in_r²SCAN": {"optical_permittivity": 4.12, "static_permittivity": 11.2, "mean_longitudinal_optical_phonon_meV": 79}, "masses_of_one_band_and_valley_in_HSE06": {"electron": {"density_of_states": 0.23, "harmonic_mean": 0.23}, "hole": {"density_of_states": 1.4, "harmonic_mean": 1.4}}}, "run_times": ["HSE06 relaxation and search for lower electronic states in our DFT code, 3 runs (120 atoms): 16 to 22 s each on one H200.", "HSE06 in our DFT code: both charges' relaxations, the points of both curves, and the searches for lower electronic states, 2 runs (72 to 120 atoms): 73 to 119 s each on one H200.", "HSE06 relaxation of the perfect supercell, and band edges in the primitive cell, in our DFT code, 2 runs (72 to 120 atoms): 13 to 16 s each on one H200.", "HSE06 electron–phonon couplings with the band edges in our DFT code (120 atoms): 87 s on one H200.", "DD-r²SCAN in our DFT code: both charges' relaxations, the points of both curves, and the searches for lower electronic states (120 atoms): 139 s on one H200.", "DD-r²SCAN relaxation of the perfect supercell, and band edges in the primitive cell, in our DFT code (120 atoms): 12 s on one H200.", "HISS in our DFT code: both charges' relaxations, the points of both curves, and the searches for lower electronic states (120 atoms): 164 s on one H200.", "HISS relaxation of the perfect supercell, and band edges in the primitive cell, in our DFT code (120 atoms): 22 s on one H200.", "r²SCAN in our DFT code: both charges' relaxations, the points of both curves, and the searches for lower electronic states (120 atoms): 280 s on 32 vCPUs (AMD EPYC).", "r²SCAN relaxation of the perfect supercell, and band edges in the primitive cell, in our DFT code (120 atoms): 14 s on 32 vCPUs (Intel Xeon)."]}